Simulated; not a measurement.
{"formula": "Hf3Ti2Al3", "space_group": "P6_3/mcm", "property": "magnetic ground state among collinear orders", "method": {"name": "r²SCAN", "program": "dft", "known_error": "On metals with no moment on V to Ni or in an f shell in our tests, it told rightly whether a magnet has a net moment or is an antiferromagnet in 4 of 7, gave moments to 7 of 18 that have no magnetic order, and made weak magnets' moments several times too large. Its competing phases and elements may have used any of our builds. Put on one zero, their energies agreed within 0.13 meV per atom in nine of ten, but about one magnetic run in fifty ended in another state."}, "notes": ["The moments are spins alone, and a site's is that within a sphere whose radius is about 0.4 of its atom's shortest bond.", "The values with spin–orbit coupling rest on a further run, with no atom moved and the spins started along c. All the others leave it out.", "r²SCAN can give a metal moments that are too large, or that the real one lacks, and can choose the wrong order."], "caution": "Some of these results are doubtful; see the notes after them.", "values": {"magnetic_order": "antiferromagnetic", "kind_of_order_is_decided_in_this_method": true, "net_moment_μB_per_formula_unit": 0.0, "site_moments_μB": {"Ti": [0.54, -0.54]}, "with_spin_orbit": {"sizes_of_spin_moments_μB": {"Ti": 0.55}}, "without_it_on_the_same_k_points": {"sizes_of_spin_moments_μB": {"Ti": 0.55}}, "list_of_orders": [{"order": "the ground state's order (spins opposed in none of the Ti–Ti pairs at 2.70 Å and all at 4.61 Å)", "energy_meV_per_magnetic_atom": -4.5}, {"order": "spins opposed in none of the Ti–Ti pairs at 2.70 Å and 2/3 at 4.61 Å", "energy_meV_per_magnetic_atom": -3.9}, {"order": "spins opposed in none of the Ti–Ti pairs at 2.70 Å and 1/3 at 4.61 Å", "energy_meV_per_magnetic_atom": -3.0}, {"order": "parallel spins", "energy_meV_per_magnetic_atom": 0}]}, "structure": {"cell": {"a": 7.987, "c": 5.41}, "sites": [["Hf", "6g", 0.2368, 0, 0.25], ["Ti", "4d", "1/3", "2/3", 0], ["Al", "6g", 0.5956, 0, 0.25]], "relaxed_in": "r²SCAN", "starting_structure": "a calculated one, made by putting other elements into a structure from the Materials Project or the Crystallography Open Database and relaxing it with the learned potential PET-OMat"}, "ground_state": {"method": "r²SCAN", "program": "dft", "energy_above_hull_meV_per_atom": 14}, "notes_on_the_results": {"notes": ["By their coarse meshes of k-points, the list's energies can be several meV off.", "Spins are parallel out to 2.71 Å, and opposed in all of the Ti–Ti pairs at 4.61 Å and in all at 5.35 Å. The spins form alternating (100) layers, 2.3 to 4.6 Å apart.", "This is the lowest state found from 14 collinear starts. The list's distances and energies, per Ti, are from rougher runs with fewer k-points, on the structure relaxed from parallel spins. With the two compared states relaxed and with the full k-points, this state lies 4.5 meV per Ti below parallel spins. The list leaves out further states, from +21 up."]}}